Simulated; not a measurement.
{"formula": "VIrAl2", "space_group": "Fm-3m", "property": "relaxed structure and formation energy", "method": {"name": "r²SCAN", "program": "dft", "known_error": "On magnetic metals in our tests, it missed measured formation enthalpies by 0.08 eV per atom and volumes by 2% on average. Its competing phases and elements may have used any of our builds. Put on one zero, their energies agreed within 0.13 meV per atom in nine of ten, but about one magnetic run in fifty ended in another state."}, "notes": ["A learned potential took the relaxation's first steps, and DFT finished it. No distortion of lower symmetry was looked for, except any that an order of spins or orbitals brings, so the crystal may be unstable against one.", "The values with spin–orbit coupling rest on a further run, with no atom moved and the spins started along c. All the others leave it out.", "The hull is built from a list of measured and predicted phases of these elements, in the same method. Most of those were relaxed by a learned potential and then loosely by DFT, which in a few left the potential's cell as it was.", "In our tests the cohesive energies of 22 transition metals missed by 0.4 eV per atom on average, and a compound carries its elements' errors in proportion.", "The states at the Fermi level are averaged over about 0.1 eV.", "The formation energy is relative to bcc V, fcc Ir and fcc Al.", "Our list of phases has no other structure of this formula, so none was compared.", "r²SCAN can give a metal moments that are too large, or that the real one lacks, and can choose the wrong order."], "structure": {"cell": {"a": 6.069}, "sites": [["V", "4a", 0, 0, 0], ["Ir", "4b", 0.5, 0.5, 0.5], ["Al", "8c", 0.25, 0.25, 0.25]], "relaxed_in": "r²SCAN", "before_relaxation": {"source": "a calculated one from the Alexandria database", "space_group": "Fm-3m", "cell": {"a": 6.101}, "sites": [["V", "4a", 0, 0, 0], ["Ir", "4b", 0.5, 0.5, 0.5], ["Al", "8c", 0.25, 0.25, 0.25]]}}, "values": {"formation_energy_eV_per_atom": -0.761, "energy_above_hull_meV_per_atom": 0, "cohesive_energy_eV_per_atom": 5.51, "band_gap_eV": 0.0, "states_at_fermi_level_per_eV_per_atom": 0.36, "unenhanced_sommerfeld_coefficient_mJ_per_K2_per_mol_of_atoms": 0.86, "density_g_per_cm3": 8.83, "volume_Å3_per_atom": 13.97, "magnetic_order": "ferromagnetic", "kind_of_order_is_decided_in_this_method": true, "net_moment_μB_per_formula_unit": 2.82, "formation_energy_with_spin_orbit_eV_per_atom": -0.754, "band_gap_with_spin_orbit_eV": 0.0, "states_at_fermi_level_with_spin_orbit_per_eV_per_atom": 0.39, "dimensions_of_bonding": 3, "is_polar": false, "nearest_neighbours_Å": {"Ir–Al": 2.63, "V–Al": 2.63}, "neighbours": {"V": "8 Al at 2.63 Å and 6 Ir at 3.03 Å", "Ir": "8 Al at 2.63 Å and 6 V at 3.03 Å", "Al": "4 V at 2.63 Å, 4 Ir at 2.63 Å and 6 Al at 3.03 Å"}, "lowest_mixture_of_other_formulas": [{"formula": "V3Ir4Al8", "space_group": "Pm-3m", "share_of_atoms": 0.909, "formation_energy_eV_per_atom": -0.795, "structure_is_by_analogy": true}, {"formula": "V3Al", "space_group": "Fm-3m", "share_of_atoms": 0.061, "formation_energy_eV_per_atom": -0.278, "structure_is_from": "our own calculations"}, {"formula": "V3Ir", "space_group": "Pm-3n", "share_of_atoms": 0.03, "formation_energy_eV_per_atom": -0.563, "structure_is_from": "the Materials Project"}], "energy_above_that_mixture_meV_per_atom": -5}, "run_times": {"relaxation_and_ground_state": ["The learned potential PET-OMat, first guess at the structure, which DFT may not use (4 atoms): 11 s on 4 vCPUs (AMD EPYC).", "r²SCAN single point, 7 runs: from 4 s (4 atoms, 8×8×8 k-mesh, light settings) to 14 s (16 atoms, 128 k-points, spin-polarised, light settings) on 4 vCPUs, summing to 54 s.", "r²SCAN single point, 2 runs (spin-polarised): 9 s (8 atoms, 864 k-points) and 15 s (16 atoms, 432 k-points) on 16 vCPUs (AMD EPYC).", "r²SCAN relaxation (4 atoms, 9×9×9 k-mesh, spin-polarised, 2 steps): 6 s on 4 vCPUs (AMD EPYC).", "r²SCAN relaxation, 3 runs (spin-polarised, 4 steps): from 9 s (4 atoms, 16×16×16 k-mesh) to 13 s (16 atoms, 196 k-points) on 16 vCPUs (AMD EPYC), summing to 34 s.", "r²SCAN single point with band energies (4 atoms, 16×16×16 k-mesh, bands at 132 k-points, spin-polarised): 13 s on 4 vCPUs (AMD EPYC).", "r²SCAN single point with density of states (4 atoms, 14×14×14 k-mesh, spin-polarised): 11 s on 4 vCPUs (AMD EPYC).", "r²SCAN+SOC single point with density of states (4 atoms, 14×14×14 k-mesh): 20 s on 16 vCPUs (AMD EPYC).", "Together these used 27 vCPU-minutes."]}}